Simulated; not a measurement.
{"formula": "CuAg8", "space_group": "I4/mmm", "property": "optical response and colour of a metal", "method": {"name": "r²SCAN", "program": "dft", "known_error": "In our tests on 21 metals, its reflectance near 633 nm missed the measured one by 4 percentage points in the median, but by 19 to 28 in copper, TiN and AuAl₂, and in an earlier test by 38 in VN."}, "notes": ["The spectrum is that of independent particles, without local fields or spin–orbit coupling. The free electrons' damping isn't calculated, but taken as 0.1 eV. The transitions between bands are smeared by 0.1 eV, and their lifetimes, which would smooth peaks and dips, are left out.", "A reflectance is a flat surface's at normal incidence, and the colour is that of its mirror reflection in daylight. They and ε are means over polarisations. The film is free-standing and has that mean ε, and the sunlight is AM1.5G. The sphere is far smaller than the wavelength, and a value for a range is a mean over photon energy.", "r²SCAN puts the filled d bands of Ag too high, so any transitions from them begin too low, in a true metal by some tenths of an eV.", "The lowest plasmon is taken as the first energy at which ε₁ rises through zero with an ε₂ under 2, or under 5 if that zero is sharp."], "values": {"unscreened_plasma_energy_of_free_electrons_eV": 8.88, "least_unscreened_plasma_energy_over_polarisations_eV": 8.63, "polarisation_of_plasmon_and_onset": "none, as they are those of the mean ε", "lowest_plasmon_eV": null, "interband_onset_eV": null, "reflectance_percent": {"450 nm": 76, "550 nm": 92, "633 nm": 96, "650 nm": 96}, "permittivity_at_633_nm": {"ε1": -16, "ε2": 1.4}, "interband_ε2": {"0.5 eV": 15, "0.75 eV": 3.2, "1 eV": 1.2, "1.25 eV": 0.63, "1.5 eV": 0.39, "2 eV": 0.45, "3 eV": 1.7, "5 eV": 3.9}, "plasmonic_quality_−ε1/ε2_at_633_nm": 11, "colour_CIELAB": {"L*": 97, "a*": -2, "b*": 11, "C*": 11}, "sunlight_absorbed_by_an_opaque_piece_percent": 9, "daylight_through_a_10_nm_film_percent": 59, "width_of_hyperbolic_range_eV": 0.0, "absorption_of_a_small_sphere_in_water_um2_per_um3": {"400 to 700 nm": 50, "700 to 1350 nm": 0.41}, "mean_interband_ε2_from_800_to_2500_nm": 2.6}, "structure": {"cell": {"a": 2.901, "c": 35.627}, "sites": [["Cu", "2a", 0, 0, 0], ["Ag", "4e", 0, 0, 0.1059], ["Ag", "4e", 0, 0, 0.2212], ["Ag", "4e", 0, 0, 0.3365], ["Ag", "4e", 0, 0, 0.4519]], "relaxed_in": "r²SCAN", "starting_structure": "a calculated one from the Open Quantum Materials Database"}, "ground_state": {"method": "r²SCAN", "program": "dft", "energy_above_hull_meV_per_atom": 30, "magnetic_order": "none"}, "notes_on_the_results": {"notes": ["The free electrons' plasma energy is 8.88 eV (9.0 across c and 8.6 along c). The mean ε₁ first rises through zero at 3.42 eV, but with an ε₂ of 2.7 that is too damped to count as a plasmon. With such a loss a zero counts only if its width is under a fifth of its energy, and this one's width is 0.86 eV. The mean ε has no plasmon up to 23 eV. By axis, the lowest plasmons are: 7.18 eV (a zero at 3.42 eV is too damped) across c and none under 8 eV (a zero at 3.42 eV is too damped) along c.", "Up to 8 eV, the mean ε₂ of the transitions between bands has a local peak of 5.9 at 4.0 eV. It is already over 1 at 0.3 eV, the lowest energy that is looked at, so no onset is given. But it falls under 1 higher up. Counting only energies below 5 eV, it stays there longest from 1.06 eV, and that stretch ends at 2.29 eV.", "Between 0.5 and 5 eV, a small sphere of it in water absorbs with its most prominent peak at 3.02 eV, where its cross-section for each volume is 165 μm² per μm³ and ε is −3.4 + 1.8i for the polarisation that absorbs most. The sphere's plasmon needs ε₁ near −3.5 and a small ε₂.", "From 3.88 eV to 3.94 eV, ε₁ is negative for one polarisation and positive for another, and that is the widest of several such stretches. But to count as hyperbolic it has to be larger in size than ε₂ in both, and no such range is 0.05 eV wide. Within that stretch it comes nearest at 3.91 eV, where ε is 0.28 + 5.8i across c and −0.26 + 6.2i along c."]}, "run_times": {"this_property": ["r²SCAN single point with independent-particle optics (9 atoms, 484 k-points, 242-point k-mesh for the optics, 135 bands, k·p interpolation between the k-points): 1.8 min on 4 vCPUs (AMD EPYC)."]}}